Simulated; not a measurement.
{"formula": "CsCr(CO3)2", "space_group": "R-3", "property": "magnetic ordering temperature, exchange couplings and magnons", "method": {"name": "r²SCAN+U (U = 1 eV on Cr) fit to collinear orders' energies, with a classical Monte Carlo", "program": "The DFT code and UppASD 6.0.2", "known_error": "On oxides and fluorides with a U it was mostly too low, and came within a quarter of the measured ordering temperature for 7 of 9 in our first test but only 1 of 11 in a second, where it gave 0.1 to 2 times the measured one, and it was far too high for a ferromagnetic iodide."}, "notes": ["These values belong to the calculated collinear order, which may well not be the real one, and another order would have others.", "The couplings are from the energies of collinear orders, with the relaxed crystal held. 14 runs were made, in cells of up to 40 atoms. The k-meshes have 18 to 49 points.", "The Curie–Weiss temperature is much rougher than an ordering temperature, and can have the wrong sign where couplings compete.", "A coupling's neighbours are the number of such pairs that an atom of its first site has, on average.", "With the same couplings, quantum spins S would have mean-field and Curie–Weiss temperatures (S + 1)/S times as large as these classical ones.", "With a U the couplings and magnons may still be too strong. Classical spins order too low, which can hide that in the temperature.", "The remaining notes are on the crystal's structure and ground state.", "In our tests on oxides, the gap in r²SCAN with a U missed measured ones by 0.5 eV on average, and was about as often too wide as too narrow.", "r²SCAN+U can choose the wrong magnetic order, or give one to a crystal that really has none."], "caution": "Some of these results are doubtful; see the notes after them.", "structure": {"cell": {"a": 4.803, "c": 20.67}, "sites": [["Cs", "3a", 0, 0, 0], ["Cr", "3b", 0, 0, 0.5], ["C", "6c", 0, 0, 0.2193], ["O", "18f", 0.0442, 0.4286, 0.8882]], "relaxed_in": "r²SCAN+U (U = 1 eV on Cr)", "starting_structure": "a calculated one, made by putting other elements into a structure from the Materials Project or the Crystallography Open Database and relaxing it with the learned potential PET-OMat"}, "values": {"curie_temperature_K": 15, "mean_field_temperature_K": 30, "curie_weiss_temperature_K": 30, "model_keeps_the_order": true, "magnon_bandwidth_meV": 7.7, "mean_spins_with_what_they_induce_μB": {"Cr": 3.0}, "chief_couplings": [{"pair": "Cr–Cr", "distance_Å": 4.8, "neighbours": 6, "J_meV": 1.29}]}, "ground_state": {"method": "r²SCAN+U", "program": "dft", "energy_above_hull_meV_per_atom": 0, "magnetic_order": "ferromagnetic", "kind_of_order_is_decided_in_this_method": false}, "notes_on_the_results": {"notes": ["They are fitted to E = −Σ J e·e over pairs of unit vectors, so a positive J favours parallel spins. There are 4 couplings, out to 8.8 Å, which take in those of longer bonds. Of the couplings, 3 are too small to tell from none, and taken as none. The fit misses the energies by 0.02 meV per spin, where those energies span 5.2 meV per spin.", "All of one atom's couplings add up to: Cr +7.74 meV.", "In the model this order is stable against every small turn, so no spiral, canting or other order lies lower.", "In one direction its order has next to no stiffness, since its layers or chains are hardly coupled or since couplings cancel, and a lone layer or chain of such spins never quite orders. So the Monte Carlo's figure is only an estimate: the temperature at which the order spreads across the finite sample that was simulated, or across one of its layers. Whether and where the real crystal orders would depend on its anisotropy and on quantum fluctuations, which are left out.", "The magnons are from linear spin-wave theory without anisotropy, and some spins twist almost freely, at least in one direction, so no stiffness is given for the long waves.", "The remaining notes are on the crystal's structure and ground state.", "The magnetic order is undecided, since the lowest states are too close to rank with confidence."]}, "run_times": {"this_property": ["r²SCAN+U single point, 12 runs (spin-polarised): from 8 s (20 atoms, 36 k-points) to 28 s (40 atoms, 3×3×3 k-mesh) on 16 vCPUs, summing to 3.4 min.", "r²SCAN+U single point, 2 runs (20 atoms, 49 k-points, spin-polarised): 23 to 26 s each on 4 vCPUs (Intel Xeon).", "UppASD, classical Heisenberg Monte Carlo temperature scan with the model's ground state and spin waves (1 spin and 3 couplings per cell, supercells of some thousands of spins): 25 s on 16 vCPUs (AMD EPYC).", "Together these used 65 vCPU-minutes."]}}